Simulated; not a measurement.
{"what": "The least recoil energy that knocks GeCl off a surface, as in sputtering and in the ion step of plasma atomic layer etching", "surface": "Si₀.₅Ge₀.₅(100)-(2×1), with one Cl on each dimer atom", "kick": "It's given to the group GeCl, led by its Ge, along the outward normal. All its atoms get the same velocity, whereas a real collision usually hits one. Of a recoil of the Ge alone, only 67% would be the motion of the group as a whole, so its threshold could be quite different.", "series": "Other records change the material, its ending, the modifier, its coverage, the kicked atoms or the angle.", "method": "Born–Oppenheimer molecular dynamics in plane-wave PAW DFT, with r²SCAN in VASP, a cutoff of 400 eV and no dipole correction. It has a shifted 2×2 mesh, Gaussian smearing of 0.08 eV, whose free energy it follows, and the PAW files Cl, Ge, H and Si.", "search": "The kicked atoms are given one common velocity, and the rest start still, at 0 K. Velocity Verlet moves them on VASP's forces, with no thermostat and a time step that keeps each move under about 0.1 Å. As bonds stretch, the electrons are solved again from spin-polarised starts, and a lower state is taken. A trial near the threshold then goes back to about where that state became the lower. The energy that it still gains is added to the outward motion of the kicked atoms and their ligands. A trial ends once the leading atom has turned back, or has come clear, with whatever it carries, by 2.5 Å more than the covalent radii's sum and at least 4 Å, or by 0.8 Å less once it's over the whole slab and pulled by under 0.2 eV/Å. One that does neither in 1.6 ps or 700 steps, or that nears the slab's next image, counts as not leaving. One that is clear counts as leaving if it has energy to spare. That is its kinetic energy along the normal, less the binding that remains and the numerical drift of the total energy, of which a hot molecule, or one with atoms that weren't kicked, is charged only its rise's share. The binding comes from the slab and the fragment calculated apart, each neutral and as it stands. Kicks are tried until one that takes it off and one that doesn't lie within 6%. That assumes that a stronger kick never does less, which can fail where the atom runs into others or can take them with it. Where that seemed likely, a weaker kick was tried too.", "limits": "This is one site and one direction, and counts only the first flight. What leaves is taken to be neutral, and the electrons stay in their lowest state that was found. Their total spin is free to change, which a real flight may be too quick for, and would then cost more. There are no vibrations, which would spread the threshold, and no spin–orbit coupling, which would lower it for a heavy open-shell atom. It isn't the ion energy at which sputtering begins, since an ion passes on only part of its energy, and that has to be turned outwards.", "check_against_measurements": "Three thresholds in r²SCAN were checked against electron-beam damage. A threshold's largest part is the energy to free an atom, which was checked by 24 elements' cohesive energies, without zero-point or spin–orbit terms. In r²SCAN those are a mean of 0.36 eV (6%) off, and the differences between elements 0.51 eV (25%), of which 94% have the right sign. The three thresholds meet the marks that were set beforehand, and those differences miss theirs, of 20%. Neither check has a surface of this sort, so it's unchecked.", "slab": "Cl₈Ge₂₈H₁₆Si₂₈, over 122 Å². The slab was cut from the bulk crystal, with 7 atomic layers and an H-capped back. The lowest 2 layers and their H are held. The alloy is one random arrangement, with each layer half Ge and every dimer Si–Ge, whereas Ge gathers at a real face. Its lattice is r²SCAN+rVV10's, from our DFT code. Its free atoms were relaxed in r²SCAN in VASP, to a largest force of 0.04 eV/Å.", "threshold_in_r²SCAN": {"eV": 7.8, "between_eV": [7.491, 7.903], "found": "where the spare energy vanishes, by interpolation", "the_Ge_leaves_just_above_it_as": "GeCl", "ratio_to_the_frozen_removal_energy": 1.44}, "the_kicked_atoms": {"about": "In r²SCAN, before the kick. Bonds are judged by distance, up to 1.25 times the covalent radii's sum, but none is counted between a compound's cations, and only one for an H on a non-metal. Bader's charges scatter by about 0.1 e between like atoms, and divide a bond between the host's own atoms unreliably.", "kicked_mass_Da": 108.1, "depth_of_the_Ge_under_the_highest_atom_Å": 2.09, "bonds_to_the_rest_Å": {"Ge–Si": [2.4, 2.41, 2.46]}, "bonds_within_the_group_Å": {"Ge–Cl": [2.17]}, "Bader_charges_e": {"the_kicked_Ge": 0.22, "the_whole_group": -0.29, "mean_of_the_atoms_that_hold_it": {"Si": 0.48}}, "the_slab's_gap_on_these_k_points_eV": 1.51}, "frozen_removal_energy": {"about": "The energy to take the kicked atoms far away with every atom frozen, theirs and the slab's, as single points on the r²SCAN structure. The slab and the free atoms are each neutral, and each the lowest that a few starting spins led to. The other methods start from r²SCAN's electronic states, and only rVV10 has long-range dispersion. Nothing relaxes, so it's more than a desorption energy.", "eV": {"r²SCAN": 5.43, "r²SCAN+rVV10": 5.71, "PBEsol": 5.38, "RPBE": 4.48, "HSE06": 5.47}, "the_methods": "agree that it costs energy", "spread_eV": 1.23, "spread_%_of_r²SCAN's": 22.6, "moments_in_r²SCAN_μB": {"free GeCl": 1, "the slab that is left": 1.0}}, "trials_in_r²SCAN": [{"kick_eV": 7.491, "outcome": "GeCl comes clear, but would fall back", "after_fs": 310, "steps_calculated": 85, "highest_rise_of_the_group's_centre_Å": 4.14, "kinetic_energy_along_the_normal_eV": 0.05, "binding_that_remains_eV": 0.25, "spare_eV": -0.24, "gained_by_changes_of_spin_state_eV": 0.02, "drift_of_the_total_energy_%_of_the_kick": 1.1}, {"kick_eV": 7.903, "outcome": "GeCl leaves", "after_fs": 263, "steps_calculated": 74, "highest_rise_of_the_group's_centre_Å": 4.45, "kinetic_energy_along_the_normal_eV": 0.35, "binding_that_remains_eV": 0.23, "spare_eV": 0.08, "gained_by_changes_of_spin_state_eV": 0.01, "drift_of_the_total_energy_%_of_the_kick": 0.5}], "the_slowest_flight_that_left": {"about": "In r²SCAN, after the kick of 7.903 eV. The rise, the kinetic energy and the pull are along the normal, for the centre of mass of the kicked atoms with any ligands that hung on them, less any that have broken away. Their moment is that within the PAW spheres, which hold only part of it.", "columns": ["fs", "rise_Å", "kinetic_energy_eV", "the_cell's_potential_energy_eV", "pull_back_eV_per_Å", "moment_μB"], "rows": [[14.89, 0.55, 6.97, 0.88, 3.08, 0.0], [30.23, 1.05, 5.11, 2.46, 4.07, 0.0], [47.64, 1.52, 3.33, 3.91, 2.85, 0.0], [72.06, 2.06, 2.31, 4.68, 1.33, 0.0], [95.91, 2.51, 1.75, 5.03, 1.16, 0.03], [127.71, 3.03, 1.22, 5.52, 0.91, 0.0], [163.48, 3.51, 0.81, 5.96, 0.77, 0.0], [211.18, 4.01, 0.49, 6.27, 0.48, 0.22]], "hardest_pull_eV_per_Å": 4.1, "at_a_rise_of_Å": 1.13, "as_GeCl_comes_clear": {"angle_from_the_normal_deg": 36, "kinetic_energy_of_its_sideways_motion_eV": 0.18, "kinetic_energy_of_its_rotation_and_vibration_eV": 0.16, "kinetic_energy_of_the_slab_eV": 1.16, "largest_move_of_an_atom_of_the_slab_Å": 1.4}}, "tests_of_the_method": {"The frozen removal energy in r²SCAN on a Γ-centred 3×3 mesh": {"eV": 5.43, "difference_eV": 0.0, "difference_%": 0.0}}, "structure": {"about": "In Å, with atoms counted from 0.", "cell": [[11.067, 0.0, 0.0], [0.0, 11.067, 0.0], [0.0, 0.0, 25.2]], "symbols": ["Si", "Si", "Ge", "Si", "Ge", "Si", "Ge", "Ge", "Ge", "Si", "Ge", "Si", "Si", "Si", "Ge", "Ge", "Si", "Ge", "Ge", "Si", "Ge", "Si", "Si", "Ge", "Si", "Ge", "Si", "Ge", "Si", "Ge", "Ge", "Si", "Ge", "Si", "Si", "Ge", "Si", "Ge", "Ge", "Si", "Ge", "Si", "Si", "Ge", "Ge", "Ge", "Si", "Si", "Si", "Ge", "Si", "Ge", "Si", "Ge", "Si", "Ge", "H", "H", "H", "H", "H", "H", "H", "H", "H", "H", "H", "H", "H", "H", "H", "H", "Cl", "Cl", "Cl", "Cl", "Cl", "Cl", "Cl", "Cl"], "positions": [[8.3, 5.533, 2.954], [0.0, 8.3, 2.954], [8.3, 0.0, 2.954], [0.0, 2.767, 2.954], [2.767, 5.533, 2.954], [5.533, 8.3, 2.954], [2.767, 0.0, 2.954], [5.533, 2.767, 2.954], [9.683, 4.15, 4.337], [1.383, 6.917, 4.337], [9.683, 9.683, 4.337], [1.383, 1.383, 4.337], [4.15, 4.15, 4.337], [6.917, 6.917, 4.337], [4.15, 9.683, 4.337], [6.917, 1.383, 4.337], [0.048, 5.514, 5.697], [2.753, 8.28, 5.735], [0.002, 0.044, 5.757], [2.724, 2.806, 5.667], [5.536, 5.533, 5.717], [8.258, 8.3, 5.681], [5.546, 11.048, 5.709], [8.331, 2.743, 5.78], [1.365, 4.125, 7.12], [4.163, 6.923, 7.209], [1.401, 9.703, 7.06], [4.114, 1.383, 6.987], [6.938, 4.165, 7.062], [9.659, 6.897, 6.987], [6.904, 9.665, 7.156], [9.715, 1.402, 7.216], [2.729, 5.492, 8.589], [5.537, 8.306, 8.631], [2.768, 11.055, 8.376], [5.537, 2.774, 8.367], [8.278, 5.54, 8.375], [11.054, 8.321, 8.365], [8.338, 11.06, 8.613], [0.035, 2.765, 8.564], [4.219, 4.099, 9.932], [6.969, 6.846, 9.847], [4.104, 9.768, 9.846], [6.834, 1.415, 9.926], [9.654, 4.227, 9.862], [1.295, 6.963, 9.918], [9.774, 9.629, 9.896], [1.434, 1.296, 9.824], [6.038, 5.096, 11.123], [8.815, 7.779, 11.086], [5.014, 0.444, 11.127], [7.759, 3.326, 11.128], [10.549, 6.035, 11.148], [2.246, 8.88, 11.09], [0.48, 10.609, 11.078], [3.271, 2.182, 11.109], [7.489, 4.716, 2.039], [9.122, 6.337, 2.039], [0.82, 9.111, 2.042], [10.248, 7.492, 2.04], [7.464, 10.232, 2.009], [9.13, 0.837, 2.006], [10.255, 1.961, 2.027], [0.814, 3.578, 2.035], [3.593, 6.368, 2.0], [1.926, 4.693, 2.019], [6.348, 9.117, 2.04], [4.722, 7.494, 2.027], [1.931, 10.231, 2.012], [3.596, 0.844, 2.008], [6.37, 3.603, 2.013], [4.704, 1.918, 2.013], [5.554, 5.623, 13.038], [8.259, 8.315, 13.113], [5.497, 11.002, 13.046], [8.271, 2.845, 13.179], [11.012, 5.539, 13.074], [2.754, 8.396, 13.142], [11.05, 0.068, 12.993], [2.718, 2.684, 13.144]], "held_atoms": [0, 1, 2, 3, 4, 5, 6, 7, 8, 9, 10, 11, 12, 13, 14, 15, 56, 57, 58, 59, 60, 61, 62, 63, 64, 65, 66, 67, 68, 69, 70, 71], "kicked_atoms": [49, 73], "direction_of_the_kick": [0, 0, 1], "moves_of_over_0.2_Å_by_the_end_of_the_trial_at_7.903_eV": {"Ge 32": [-0.06, 0.02, 0.23], "Ge 38": [-0.13, 0.17, -0.02], "Ge 40": [-0.03, 0.07, 0.24], "Si 41": [0.12, 0.22, -0.09], "Ge 44": [0.04, 0.1, 0.2], "Ge 45": [-0.14, -0.09, 0.32], "Si 46": [-0.24, -0.04, -0.04], "Si 47": [-0.07, -0.02, 0.22], "Si 48": [0.12, 0.21, 0.07], "Ge 49": [-0.01, 0.26, 4.7], "Si 52": [0.22, -0.3, 0.57], "Ge 53": [-0.1, 0.03, 0.18], "Si 54": [-0.19, -0.07, 0.08], "Ge 55": [0.06, 0.01, 0.26], "Cl 72": [0.34, 0.27, 0.11], "Cl 73": [1.65, -1.65, 3.95], "Cl 75": [-0.14, 0.08, 0.21], "Cl 76": [1.02, -0.94, -0.19], "Cl 77": [-0.1, 0.12, 0.22], "Cl 78": [-0.23, -0.35, 0.13], "Cl 79": [0.56, -0.55, 0.38]}}, "run_times": ["r²SCAN relaxation in VASP (80 atoms): 343 s on 32 vCPUs (AMD EPYC).", "single point in VASP (r²SCAN), 6 runs (78 to 80 atoms): 155 to 882 s each on 32 vCPUs (AMD EPYC, Intel Xeon).", "single points of a free atom or molecule in VASP, in several spin states (r²SCAN), 3 runs (2 atoms): 45 to 61 s each on 16 vCPUs (AMD EPYC).", "a leg of a r²SCAN trajectory in VASP, 4 runs (80 atoms): 2,326 to 4,682 s each on 32 vCPUs (AMD EPYC).", "single points in VASP (r²SCAN, r²SCAN+rVV10, PBEsol, RPBE), 2 runs (78 to 80 atoms): 172 to 834 s each on 32 vCPUs (AMD EPYC).", "single points of a free atom or molecule in VASP, in several spin states (r²SCAN, r²SCAN+rVV10, PBEsol, RPBE) (2 atoms): 116 s on 16 vCPUs (AMD EPYC).", "r²SCAN single point in VASP, with Bader's charges by critic2 (80 atoms): 169 s on 32 vCPUs (AMD EPYC).", "single points in VASP (r²SCAN, HSE06), 2 runs (78 to 80 atoms): 999 to 2,373 s each on 32 vCPUs (AMD EPYC).", "single points of a free atom or molecule in VASP, in several spin states (r²SCAN, HSE06) (2 atoms): 75 s on 16 vCPUs (Intel Xeon)."]}